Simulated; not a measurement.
{"formula": "K3AlF6", "space_group": "I4/m", "property": "relaxed structure and ground state", "method": {"name": "MS2", "program": "VASP 6.6.1", "in_general": "The crystal is relaxed with density functional theory in VASP, a plane-wave PAW code, using MS2, a meta-GGA functional, with spin. DFT starts from a learned potential's guess (PET-MAD or PET-OMat) where that lies near the starting structure, and from the starting structure too where the guess goes far. A few collinear magnetic orders are tried wherever a moment survives, and the relaxation keeps the starting symmetry unless such an order lowers it. All this is at 0 K, for perfectly ordered crystals, without zero-point energy, spin–orbit coupling, a Hubbard U or long-range dispersion forces. VASP gives the energies, forces and stresses, and our own optimiser moves the atoms and the cell, with the stress corrected for the finite cutoff. In our tests, runs on one structure settled in states up to 0.17 eV per atom apart, and volumes were up to 8% too small.", "caveats": ["This is β-K₃AlF₆, which is stable only when hot. The form at room temperature is a far larger superstructure, with other rotations of the AlF₆ octahedra."]}, "structure": {"cell": {"a": 13.307, "c": 8.591}, "sites": [["K", "2a", 0, 0, 0], ["K", "4d", 0, 0.5, 0.25], ["K", "8h", 0.2371, 0.4101, 0], ["K", "16i", 0.1031, 0.2187, 0.2291], ["Al", "2b", 0, 0, 0.5], ["Al", "8h", 0.0928, 0.6965, 0], ["F", "4e", 0, 0, 0.2911], ["F", "8h", 0.0343, 0.3561, 0], ["F", "8h", 0.0369, 0.8194, 0], ["F", "8h", 0.1456, 0.5731, 0], ["F", "8h", 0.218, 0.7534, 0], ["F", "8h", 0.3767, 0.5622, 0], ["F", "16i", 0.0941, 0.6978, 0.2123]], "relaxed_in": "MS2", "starting_structure": "a calculated one from the Materials Project", "before_relaxation": {"space_group": "I4/m", "cell": {"a": 13.239, "c": 8.56}, "sites": [["K", "2a", 0, 0, 0], ["K", "4d", 0, 0.5, 0.25], ["K", "8h", 0.2368, 0.412, 0], ["K", "16i", 0.1064, 0.2148, 0.226], ["Al", "2b", 0, 0, 0.5], ["Al", "8h", 0.0927, 0.6957, 0], ["F", "4e", 0, 0, 0.2902], ["F", "8h", 0.0385, 0.3467, 0], ["F", "8h", 0.0479, 0.8236, 0], ["F", "8h", 0.1353, 0.5682, 0], ["F", "8h", 0.2222, 0.7432, 0], ["F", "8h", 0.3762, 0.5618, 0], ["F", "16i", 0.0942, 0.6976, 0.2126]]}}, "values": {"volume_Å3_per_atom": 15.21, "density_g_per_cm3": 2.82, "formation_energy_eV_per_atom": -3.17, "band_gap_eV": 7.13, "least_direct_gap_eV": 7.13, "magnetic_order": "none"}, "notes_on_the_results": {"notes": ["Relaxed K₃AlF₆: space group I4/m, 50 atoms in the primitive cell, 15.21 Å³ per atom, 2.82 g/cm³", "Neighbours: K1 has 6 F (4 at 2.45 and 2 at 2.50 Å) [KF₆ octahedron]. K2 has 12 F (4 at 2.91, 4 at 2.93 and 4 at 3.05 Å) [KF₁₂ cuboctahedron]. K3 has 7 F at 2.49 to 2.79 Å [distorted KF₇ pentagonal bipyramid]. K4 has 11 F at 2.71 to 3.29 Å. Al1 and Al2 have 6 F at 1.79 to 1.84 Å [AlF₆ octahedron]. F1 and F4 have 1 Al at 1.79 Å and 5 K (1 at 2.49 to 2.50 and 4 at 2.97 to 3.26 Å). F2 has 1 Al at 1.83 Å and 5 K (1 at 2.79, 2 at 2.84 and 2 at 2.91 Å). F3 has 1 Al at 1.80 Å and 5 K (1 at 2.45, 2 at 2.76 and 2 at 3.29 Å). F5 has 1 Al at 1.83 Å and 5 K (1 at 2.56, 2 at 2.74 and 2 at 3.18 Å). F6 has 1 Al at 1.84 Å and 4 K (3 at 2.71 and 1 at 2.75 Å). F7 has 1 Al at 1.82 Å and 5 K (1 at 2.53 and 4 at 2.84 to 3.13 Å). The shortest K–Al distance is 3.46 Å and K–K 3.52 Å.", "Formation energy: −3.170 eV per atom, from bcc K (space group Im-3m), fcc Al (space group Fm-3m) and F₂ molecules.", "Magnetism: no moments survive from a start with parallel spins.", "Band gap (MS2): 7.13 eV, direct, at Γ."]}, "run_times": {"this_calculation": ["The learned potential PET-MAD, first guess at the structure, which DFT may not use (50 atoms): 13 s on 4 vCPUs (Intel Xeon).", "VASP, MS2 single point, 2 runs (50 atoms): 9.0 min (32 k-points) and 14 min (3×3×3 k-mesh, spin-polarised, light settings) on 16 vCPUs.", "The learned potential PET-OMat, finite-difference Hessian to precondition DFT's relaxation (50 atoms): 13 s on 4 vCPUs (Intel Xeon).", "VASP, MS2 relaxation (50 atoms, 3×3×3 k-mesh, 6 steps): 43 min on 16 vCPUs (AMD EPYC).", "VASP, MS2 single point with band energies (50 atoms, 3×3×3 k-mesh, bands at 29 k-points): 31 min on 16 vCPUs (Intel Xeon).", "Together these used 26 vCPU-hours."]}}